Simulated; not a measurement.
{"formula": "RbFeS2", "space_group": "Immm", "property": "phonon spectrum", "method": {"name": "harmonic phonons by finite displacements in r²SCAN+rVV10", "program": "Our DFT code for the forces and phonopy 4.13 for the interpolation, with our own scripts for the force constants and sums", "known_error": "In our tests of r²SCAN, 11 of 136 crystals with a measured structure had an imaginary mode, and in 7 crystals whose lowest mode was at 20i to 73i cm⁻¹, VASP's lay within 9 cm⁻¹ of it."}, "notes": ["The force constants are from frozen waves at 5 distinct wavevectors, on a superlattice that is at least 10 Å across.", "The LO–TO splitting is from Born charges and ε∞ found by perturbation theory in our DFT code with PBEsol+U, on the crystal as relaxed in PBEsol+U, with a U of 3.5 eV on Fe, so the longitudinal modes and the highest frequency are less sure than the rest.", "The optical frequencies at Γ are without the shift of the longitudinal modes.", "The zone's boundary is listed only where a wave doubles the cell.", "The dispersion's lines are in the reciprocal axes of the conventional cell, and run from Γ up to the wave that doubles the primitive cell. A point with * is interpolated, which is least sure for the lowest branches, and can make a real mode imaginary. At ζ = 0 the longitudinal modes have their shift for that direction.", "A negative frequency is an imaginary one.", "Wavevectors q are in the reciprocal axes of the conventional cell.", "The remaining notes are on the crystal's structure and ground state.", "A real form can lie above another if it is made at high pressure or temperature. DFT can also misrank two forms, as r²SCAN puts rutile above anatase, and hcp Co above bcc.", "Without a U, the gap in r²SCAN+rVV10 of a compound with moments on an open d shell can be several times too narrow.", "r²SCAN+rVV10 can choose the wrong magnetic order, or give one to a crystal that really has none."], "caution": "Some of these results are doubtful; see the notes after them.", "values": {"has_imaginary_modes": true, "most_imaginary_frequency_cm-1": -13, "most_imaginary_at": "Γ", "highest_frequency_cm-1": 409, "optical_frequencies_at_gamma_cm-1": [-13, 64, 72, 75, 78, 82, 86, 119, 139, 153, 165, 169, 246, 290, 303, 304, 316, 367, 384, 388, 398], "highest_longitudinal_frequency_at_gamma_cm-1": 402, "frequencies_at_zone_boundary_cm-1": {"q = (1/2, 0, 1/2)": [16, 46, 51, 55, 63, 68, 79, 80, 90, 104, 108, 147, 158, 176, 182, 183, 311, 312, 321, 325, 371, 378, 381, 389], "q = (0, 1/2, 1/2)": [17, 41, 55, 62, 65, 68, 79, 79, 84, 85, 124, 140, 147, 171, 171, 241, 288, 303, 304, 314, 360, 385, 394, 408], "q = (0, 0, 1)": [21, 34, 36, 49, 55, 68, 76, 80, 84, 85, 119, 140, 146, 164, 168, 247, 289, 302, 304, 317, 366, 385, 395, 409], "q = (1/2, 1/2, 0)": [34, 55, 65, 67, 67, 68, 72, 76, 103, 108, 114, 146, 154, 174, 181, 188, 311, 313, 319, 320, 367, 367, 380, 398]}, "dispersion_cm-1": {"(ζ, 0, 0)": {"ζ = 0": [-13, 0, 0, 0, 64, 72, 75, 78, 86, 90, 119, 139, 153, 165, 169, 246, 290, 303, 304, 354, 367, 384, 388, 398], "ζ = 1/4*": [11, 22, 41, 55, 59, 75, 76, 78, 93, 103, 107, 116, 161, 172, 176, 221, 303, 307, 308, 345, 370, 383, 385, 391], "ζ = 1/2*": [15, 37, 56, 56, 68, 69, 74, 80, 89, 104, 108, 147, 158, 177, 182, 183, 311, 312, 321, 325, 369, 381, 382, 387], "ζ = 3/4*": [22, 38, 48, 53, 67, 72, 79, 83, 89, 102, 106, 112, 159, 172, 176, 221, 302, 306, 309, 332, 360, 383, 388, 400], "ζ = 1": [21, 34, 36, 49, 55, 68, 76, 80, 84, 85, 119, 140, 146, 164, 168, 247, 289, 302, 304, 317, 366, 385, 395, 409]}, "(0, ζ, 0)": {"ζ = 0": [-13, 0, 0, 0, 64, 72, 75, 82, 86, 98, 119, 139, 153, 166, 169, 246, 290, 303, 304, 316, 367, 384, 398, 402], "ζ = 1/4*": [6, 14, 35, 48, 62, 68, 74, 81, 86, 98, 122, 139, 151, 168, 170, 244, 289, 303, 304, 315, 363, 385, 395, 405], "ζ = 1/2*": [19, 31, 60, 61, 64, 72, 78, 80, 81, 87, 124, 140, 147, 170, 171, 241, 288, 304, 304, 314, 360, 387, 391, 407], "ζ = 3/4*": [31, 40, 51, 54, 57, 66, 75, 79, 80, 90, 121, 140, 146, 167, 169, 244, 288, 303, 304, 316, 363, 388, 392, 408], "ζ = 1": [21, 34, 36, 49, 55, 68, 76, 80, 84, 85, 119, 140, 146, 164, 168, 247, 289, 302, 304, 317, 366, 385, 395, 409]}, "(0, 0, ζ)": {"ζ = 0": [-13, 0, 0, 0, 64, 75, 78, 82, 86, 95, 119, 139, 153, 165, 169, 246, 290, 303, 304, 316, 367, 388, 398, 399], "ζ = 1/4*": [-11, 11, 14, 22, 64, 72, 77, 81, 87, 94, 119, 139, 152, 165, 169, 246, 290, 303, 304, 316, 367, 387, 396, 402], "ζ = 1/2*": [10, 21, 24, 42, 63, 64, 76, 80, 87, 92, 119, 140, 149, 165, 169, 246, 290, 302, 304, 316, 367, 386, 395, 406], "ζ = 3/4*": [18, 31, 31, 52, 59, 61, 76, 79, 86, 87, 119, 140, 147, 165, 168, 247, 289, 302, 304, 317, 366, 385, 395, 408], "ζ = 1": [21, 34, 36, 49, 55, 68, 76, 80, 84, 85, 119, 140, 146, 164, 168, 247, 289, 302, 304, 317, 366, 385, 395, 409]}}, "density_of_states": {"bin_width_cm-1": 25, "percent_of_modes": [2, 8, 16, 13, 8, 3, 8, 5, 1, 2, 0, 2, 12, 3, 5, 10, 2], "percent_imaginary": "<0.1"}, "mean_frequency_cm-1": null, "zero_point_energy_meV_per_atom": null, "vibrational_entropy_J_per_K_mol_atoms": null, "isochoric_heat_capacity_J_per_K_mol_atoms": null}, "structure": {"cell": {"a": 5.386, "b": 6.854, "c": 11.232}, "sites": [["Rb", "4i", 0, 0, 0.3282], ["Fe", "4e", 0.2492, 0, 0], ["S", "4g", 0, 0.257, 0], ["S", "4j", 0.5, 0, 0.1583]], "relaxed_in": "r²SCAN+rVV10", "starting_structure": "a calculated one from the Materials Project"}, "ground_state": {"method": "r²SCAN+rVV10", "program": "our DFT code", "energy_above_hull_meV_per_atom": 8, "magnetic_order": "antiferromagnetic"}, "notes_on_the_results": {"notes": ["There are imaginary modes at 1 of the 5 wavevectors that were calculated. The lowest calculated mode is 13i cm⁻¹ at Γ. It has 64% of its kinetic energy on S and 36% on Rb. S moves furthest. So the crystal would probably distort at 0 K, unless zero-point motion prevents it. Heat can make such a structure stable, which harmonic phonons can't show.", "The sums over the modes don't count as values, since they need every mode to be real. With every imaginary mode taken as a real one of the same size, the sums over the zone give a mean frequency of 183 cm⁻¹, a zero-point energy of 34.1 meV per atom, and at 298 K an entropy of 36.3 and a heat capacity of 22.8 J/(K·mol of atoms). The lowest gap in the spectrum runs from 247 to 288 cm⁻¹.", "The forces are those of its calculated antiferromagnetic order at 0 K.", "The remaining notes are on the crystal's structure and ground state.", "The crystal lies 8 meV per atom above another structure of this formula, one from the Materials Project in space group C2/c."]}, "run_times": {"this_property": ["Our DFT code, r²SCAN+rVV10 single point (8 atoms, 128 k-points, spin-polarised): 30 s on 4 vCPUs (AMD EPYC).", "Our DFT code, r²SCAN+rVV10 single point, 35 runs (spin-polarised): from 11 s (8 atoms, 128 k-points) to 28 s (16 atoms, 64 k-points) on 16 vCPUs (AMD EPYC), summing to 12 min.", "Our DFT code, PBEsol+U single point, 2 runs (8 atoms, spin-polarised): 8 s (48 k-points) and 19 s (240 k-points) on 4 vCPUs (AMD EPYC).", "Our DFT code, PBEsol+U relaxation (8 atoms, 48 k-points, spin-polarised, 6 steps): 17 s on 4 vCPUs (AMD EPYC).", "Our DFT code, PBEsol+U single point with band energies, 3 runs (8 atoms, 240 k-points, spin-polarised): from 18 s (bands at 11 k-points) to 30 s (bands at 63 k-points) on 4 vCPUs (AMD EPYC), summing to 71 s.", "Our DFT code, PBEsol+U DFPT permittivity and Born charges with their ground state (8 atoms, 120 k-points, further k-points of its own for the field's response, spin-polarised): 37 s on 16 vCPUs (AMD EPYC).", "phonopy, phonon spectrum and thermal properties from given force constants (8 atoms): 4 s on 4 vCPUs (AMD EPYC).", "phonopy, phonon density of states from given force constants (8 atoms): 3 s on 4 vCPUs (AMD EPYC).", "phonopy, phonon dispersion from given force constants (8 atoms): 3 s on 4 vCPUs (AMD EPYC).", "Together these used 3.6 vCPU-hours."]}}